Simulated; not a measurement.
{"formula": "Tl3La2US6", "space_group": "C2/m", "property": "relaxed structure and formation energy", "method": {"name": "r²SCAN+rVV10", "program": "dft", "known_error": "On compounds of Pa to Cm in our tests, with or without rVV10, it missed over 50 measured formation enthalpies by 0.07 to 0.08 eV per atom and 147 volumes by 2.2% on average. Its competing phases and elements may have used any of our builds. Put on one zero, their energies agreed within 0.13 meV per atom in nine of ten, but about one magnetic run in fifty ended in another state."}, "notes": ["A learned potential took the relaxation's first steps, and DFT finished it. No distortion of lower symmetry was looked for, except any that an order of spins or orbitals brings, so the crystal may be unstable against one.", "The values with spin–orbit coupling rest on a further run, with no atom moved and the spins started along c. All the others leave it out. With Pa to Cm we haven't tested the coupling's effect on the formation energy against measurement, and it can differ much between functionals and between programs.", "The hull is built from a list of measured and predicted phases of these elements, in the same method. Most of those were relaxed by a learned potential and then loosely by DFT, which in a few left the potential's cell as it was.", "In our tests the cohesive energies of Th to Cm missed by up to 1 eV per atom.", "Without spin–orbit coupling, which lowers free atoms of Tl, Pb, Bi and Po, the cohesive energy is too high.", "A label such as Tl1 counts that element's sites, in the structure's order.", "Our list of phases has no other structure of this formula, so none was compared.", "A partly filled 5f shell has several states in r²SCAN, and a calculation can end in one that is up to 0.1 eV per atom above the lowest, with another gap and another ranking of the magnetic orders.", "The moments on uranium are the spins alone, without the orbital moment, which opposes the spin and is usually as large or larger. The real moments on uranium, and their order, may be quite different, or they may vanish.", "Uranium has no stable isotope, so this crystal is radioactive.", "Its gap is called direct or indirect in the zone of the magnetic cell, which is twice as large as the crystal's primitive cell and folds its bands. r²SCAN puts the filled 5f levels of uranium too high and the empty ones too low, so the real gap may be much wider than r²SCAN's.", "With spin–orbit coupling a gap in r²SCAN+rVV10 is usually too narrow, so it needn't be nearer the real one than the gap without.", "r²SCAN+rVV10 can choose the wrong magnetic order, or give one to a crystal that really has none."], "caution": "Some of these results are doubtful; see the notes after them.", "structure": {"cell": {"a": 7.29, "b": 12.625, "c": 7.765, "beta": 108.19}, "sites": [["Tl", "2a", 0, 0, 0], ["Tl", "4g", 0, 0.3327, 0], ["La", "4h", 0, 0.1667, 0.5], ["U", "2d", 0, 0.5, 0.5], ["S", "4i", 0.2447, 0, 0.708], ["S", "8j", 0.2312, 0.3376, 0.7058]], "relaxed_in": "r²SCAN+rVV10", "before_relaxation": {"source": "a calculated one from the Alexandria database", "space_group": "C2/m", "cell": {"a": 7.301, "b": 12.633, "c": 7.859, "beta": 108.01}, "sites": [["Tl", "2a", 0, 0, 0], ["Tl", "4g", 0, 0.3326, 0], ["La", "4h", 0, 0.1666, 0.5], ["U", "2d", 0, 0.5, 0.5], ["S", "4i", 0.2485, 0, 0.7034], ["S", "8j", 0.2267, 0.3403, 0.7002]]}}, "values": {"formation_energy_eV_per_atom": -1.597, "energy_above_hull_meV_per_atom": 58, "cohesive_energy_eV_per_atom": 4.93, "band_gap_eV": 0.74, "gap_is_direct": false, "least_direct_gap_eV": 0.81, "density_g_per_cm3": 6.46, "volume_Å3_per_atom": 28.29, "magnetic_order": "antiferromagnetic", "kind_of_order_is_decided_in_this_method": false, "net_moment_μB_per_formula_unit": 0.0, "formation_energy_with_spin_orbit_eV_per_atom": -1.551, "band_gap_with_spin_orbit_eV": 0.63, "dimensions_of_bonding": 3, "is_polar": false, "nearest_neighbours_Å": {"U–S": 2.81, "La–S": 2.89, "Tl–S": 3.23}, "neighbours": {"Tl1": "6 S (4 at 3.24 and 2 at 3.29 Å) [TlS₆ octahedron, angles 79 to 101°]", "Tl2": "6 S (2 at 3.23, 2 at 3.24 and 2 at 3.30 Å) [TlS₆ octahedron, angles 79 to 100°]", "La": "6 S (4 at 2.89 and 2 at 2.90 Å) [LaS₆ octahedron, angles 84 to 95°]", "U": "6 S (4 at 2.81 and 2 at 2.82 Å) [US₆ octahedron, angles 86 to 94°]", "S1": "1 U at 2.82 Å, 2 La at 2.90 Å and 3 Tl (2 at 3.23 and 1 at 3.29 Å)", "S2": "1 U at 2.81 Å, 2 La at 2.89 Å and 3 Tl (2 at 3.24 and 1 at 3.30 Å)"}, "lowest_mixture_of_other_formulas": [{"formula": "Tl4US4", "space_group": "C2/m", "share_of_atoms": 0.375, "formation_energy_eV_per_atom": -0.938, "structure_is_from": "Alexandria"}, {"formula": "La2US5", "space_group": "Pnma", "share_of_atoms": 0.333, "formation_energy_eV_per_atom": -2.323, "structure_is_from": "the Materials Project"}, {"formula": "La2S3", "space_group": "Pnma", "share_of_atoms": 0.208, "formation_energy_eV_per_atom": -2.538, "structure_is_from": "the Materials Project"}, {"formula": "Tl", "share_of_atoms": 0.083}], "energy_above_that_mixture_meV_per_atom": 58}, "notes_on_the_results": {"notes": ["Through its 6 S, each Tl shares edges with 6 Tl, 4 La and 2 U, and corners with 4 La and 2 U. Through its 6 S, La shares edges with 6 Tl, 3 La and 3 U, and corners with 6 Tl. Through its 6 S, U shares edges with 6 Tl and 6 La, and corners with 6 Tl.", "The formation energy is relative to hcp Tl, double hcp La, α-U and orthorhombic S₈.", "The magnetic order is undecided, since the lowest states are too close to rank with confidence.", "The gap depends on the order: in r²SCAN+rVV10 and on the same k-points, another state, with a net moment of 3.0 μB per formula unit, has a gap that is 0.10 eV narrower.", "Spin–orbit coupling changes the gap by at most a third, and on average narrows the direct gaps by under a third of the least one, so the bands are taken not to be inverted by it."]}, "run_times": {"relaxation_and_ground_state": ["The learned potential PET-OMat, first guess at the structure, which DFT may not use (12 atoms): 8 s on 4 vCPUs (Intel Xeon).", "r²SCAN+rVV10 single point, 6 runs (12 atoms, spin-polarised): from 33 s (32 k-points, light settings) to 3.9 min (30 k-points) on 4 vCPUs, summing to 6.7 min.", "r²SCAN+rVV10 single point, 5 runs (spin-polarised): from 28 s (24 atoms, 21 k-points, light settings) to 21 min (24 atoms, 60 k-points) on 16 vCPUs (Intel Xeon), summing to 26 min.", "r²SCAN+rVV10 relaxation, 4 runs (spin-polarised): from 1.9 min (12 atoms, 5×5×5 k-mesh, 4 steps) to 20 min (24 atoms, 72 k-points, 4 steps) on 16 vCPUs (Intel Xeon), summing to 31 min.", "r²SCAN+rVV10 relaxation (24 atoms, 60 k-points, spin-polarised, 4 steps): 25 min on 32 vCPUs (Intel Xeon).", "r²SCAN+rVV10 single point (12 atoms, 32 k-points, light settings): 5 s on 4 vCPUs (AMD EPYC).", "r²SCAN+rVV10 single point, 2 runs (24 atoms, spin-polarised, light settings): 26 s (18 k-points) and 28 s (20 k-points) on 16 vCPUs (Intel Xeon).", "r²SCAN+rVV10 single point with band energies, 4 runs (24 atoms, spin-polarised): from 36 s (18 k-points, bands at 13 k-points) to 3.9 min (72 k-points, bands at 130 k-points) on 16 vCPUs (Intel Xeon), summing to 9.6 min.", "r²SCAN+rVV10+SOC single point with band energies, 2 runs (24 atoms, 18 k-points): 4.2 min (with a search for the band edges over many further k-points) and 4.7 min (bands at 13 k-points) on 16 vCPUs (Intel Xeon).", "Together these used 34 vCPU-hours."]}}